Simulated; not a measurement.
{"material": "amorphous Si₆₂Ca₂₉Zr₉ oxide", "nominal_atomic_percent": {"Ca": 10.7, "O": 63.1, "Si": 22.88, "Zr": 3.32}, "how_its_cells_were_made": "The learned potential PET-MAD-S 1.6 cooled 6 melts of about 100 atoms (starting temperature 3900 to 4100 K) at 86 to 90 K/ps, with its pressure corrected to DFT's, to 45% of their starting temperature, and then to 300 K in a few ps. VASP, in r²SCAN+rVV10 without spin, then relaxed each glass's atoms and volume at 0 K. Springs kept the hot anions from pairing. So fast a quench leaves more disorder than a real glass has, and the composition may really crystallise or unmix.", "cell": "Number 2 of 6. One cell's values scatter about the glass's.", "atoms_in_the_cell": {"Ca": 10, "O": 62, "Si": 22, "Zr": 4}, "structure": {"method": "A learned potential's quench, last relaxed in r²SCAN+rVV10 by our DFT code.", "cubic_cell_side_angstrom": 11.111, "positions_angstrom": {"Ca": [[1.29, 2.67, 7.51], [3.54, 3.41, 11.01], [9.22, 9.2, 0.1], [5.76, 8.39, 9.75], [6.18, 4.85, 8.36], [1.55, 6.14, 8.89], [9.96, 5.97, 6.37], [8.39, 4.74, 3.45], [8.75, 4.68, 10.5], [2.83, 10.93, 6.15]], "O": [[8.75, 6.92, 4.66], [0.06, 7.44, 7.7], [7.89, 2.42, 9.74], [10.69, 8.09, 3.32], [5.47, 3.52, 6.06], [7.44, 9.37, 6.82], [2.31, 0.39, 3.65], [10.72, 0.48, 3.81], [1.15, 4.9, 6.84], [5.76, 1.0, 8.47], [5.24, 6.09, 6.58], [0.79, 1.1, 9.1], [0.69, 9.04, 5.62], [8.29, 0.26, 8.45], [6.34, 8.85, 3.63], [5.6, 5.2, 4.03], [1.02, 6.55, 4.87], [3.63, 1.31, 9.94], [7.48, 2.48, 7.24], [4.73, 3.37, 9.03], [4.78, 10.1, 10.63], [10.98, 5.48, 10.46], [4.03, 9.85, 2.46], [4.11, 6.69, 8.93], [5.56, 0.19, 5.69], [6.5, 1.57, 1.21], [10.66, 10.3, 10.0], [1.72, 3.9, 9.57], [8.95, 9.66, 4.38], [3.4, 1.6, 7.36], [1.35, 9.83, 7.99], [8.79, 0.41, 0.17], [9.91, 9.72, 7.37], [1.32, 3.65, 0.94], [7.4, 5.16, 1.38], [6.77, 2.75, 3.57], [4.13, 7.25, 3.03], [8.57, 4.77, 8.07], [6.76, 6.07, 10.15], [2.76, 6.99, 6.72], [3.92, 9.13, 4.99], [1.18, 1.31, 5.73], [8.38, 0.96, 5.24], [9.05, 3.94, 5.67], [10.4, 2.97, 10.67], [8.08, 8.91, 9.34], [4.85, 1.1, 3.25], [6.22, 7.63, 1.05], [1.08, 2.69, 3.4], [10.02, 2.5, 7.88], [2.11, 5.05, 2.8], [4.6, 3.34, 2.01], [4.73, 5.55, 0.75], [8.43, 8.17, 2.25], [2.17, 10.29, 10.44], [3.31, 4.97, 5.18], [1.98, 8.61, 3.36], [4.94, 8.59, 7.32], [10.47, 4.57, 2.61], [8.37, 0.52, 2.73], [3.28, 0.76, 1.14], [7.02, 10.03, 1.23]], "Si": [[0.84, 4.04, 2.5], [6.85, 8.67, 2.12], [3.57, 0.27, 2.64], [4.24, 7.15, 7.41], [8.42, 9.74, 8.02], [7.66, 0.43, 1.3], [6.3, 6.01, 0.58], [0.19, 8.93, 7.19], [9.13, 8.17, 3.75], [4.36, 1.87, 8.58], [5.69, 2.27, 2.45], [4.95, 4.9, 5.46], [9.16, 0.14, 4.09], [3.56, 11.05, 10.83], [7.25, 1.53, 8.59], [8.9, 3.44, 7.18], [1.01, 10.64, 9.4], [0.54, 4.03, 10.67], [0.98, 1.29, 4.17], [3.59, 8.67, 3.48], [2.05, 5.78, 5.87], [0.83, 8.08, 4.3]], "Zr": [[6.58, 1.86, 5.37], [5.91, 9.38, 5.58], [4.05, 5.32, 2.67], [9.89, 1.32, 9.7]]}}, "density": {"method": "The volume that VASP's r²SCAN+rVV10 gave after the learned potential's quench.", "known_error": "It was 4% from the measured density (root mean square) in 45 oxide glasses and dense films.", "g_per_cm3": 2.88}, "thermal_conductivity": {"method": "Calculated by the harmonic theory of Allen and Feldman, in r²SCAN+rVV10 without spin, by our plane-wave PAW DFT code. That relaxed the cell's atoms again at its volume, to 0.003 eV/Å, and found its force constants by perturbation theory, at 500 eV and Γ. They were interpolated to 4×4×4 wavevectors, with the long-ranged forces of the Born charges. A mode's diffusivity sums its couplings to the others by the heat flux, and we gave that sum's delta function a Gaussian's standard deviation of 1.3 meV, which is four spacings of the lower half of the modes. The modes have Bose–Einstein statistics, and the structure is frozen at every temperature. Anharmonicity, the long free paths of sound waves, any electrons' heat and a film's interfaces are left out.", "known_error": "It usually reads low, and it failed its check on films. For about 55 bulk oxide glasses at room temperature, it gave a median 0.8 of the measured value, and 0.65 to 1.1 for eight in ten. About a quarter of those were measured as diffusivities, which we multiplied by our own heat capacities. For 19 oxide and nitride films the median was 0.8 too, but that range was 0.5 to 1.6, and it predicted the changes between one laboratory's films no better than assuming none. In–Zn and In–Ga–Zn oxides read 0.45 to 0.75, and no oxide of Hf or Zr could be checked. Other temperatures are nearly unchecked, and the cold values can be much lower still, as Si₃N₄'s was at 100 K.", "at_300_k_w_per_m_k": 0.789, "along_x_y_and_z_at_300_k_w_per_m_k": [0.891, 0.756, 0.72], "by_temperature_w_per_m_k": {"100 K": 0.436, "150 K": 0.583, "200 K": 0.678, "250 K": 0.742, "300 K": 0.789, "400 K": 0.853, "500 K": 0.892, "600 K": 0.918}}, "dielectric_response": {"method": "Perturbation theory in r²SCAN+rVV10 by our DFT code, on a shifted 2×2×2 mesh, with the ions' part from the harmonic modes at Γ. One soft mode can dominate that part in a cell.", "known_error": "These weren't themselves checked against measurements. In 356 oxide cells both constants were a median 2% above those of a method in VASP, whose static constant erred by about 25% against measured oxides. That one was 1.6 to 1.8 times too high for five of nine films with much La or Zr, and only 0.4 to 0.6 of the four highest measured constants, those of Nb₂O₅, SrTa₂O₆, LaLuO₃ and a bismuth borate.", "electronic_dielectric_constant": 2.66, "static_dielectric_constant": 8.0, "mean_born_charges_e": {"Ca": 2.37, "O": -1.81, "Si": 3.2, "Zr": 4.49}}, "run_times": ["r²SCAN+rVV10 relaxation, perturbation theory with a field and Allen–Feldman sums in our DFT code (98 atoms): 427 s on 16 vCPUs (AMD EPYC)."]}